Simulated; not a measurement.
{"formula": "K2Na2Gd4Nb2O13", "space_group": "C2/c", "property": "altermagnetism and spin splitting", "method": {"name": "r²SCAN", "program": "dft", "known_error": "Its classing of a given order agreed with a second analysis for all 137 antiferromagnets in our tests, so it is as sure as the calculated order and structure."}, "notes": ["These values belong to the calculated collinear order, which may well not be the real one, and another order would have others.", "The remaining notes are on the crystal's structure and ground state.", "In a wide-gap oxide of Ti, V, Nb, Ta, Mo or W, the gap in r²SCAN is typically 0 to 15% below the measured edge of absorption, by our tests.", "r²SCAN can choose the wrong magnetic order, or give one to a crystal that really has none."], "caution": "Some of these results are doubtful; see the notes after them.", "structure": {"cell": {"a": 24.022, "b": 5.632, "c": 11.151, "beta": 116.38}, "sites": [["K", "8f", 0.2492, 0.0543, 0.1329], ["Na", "8f", 0.1587, 0.4612, 0.5225], ["Gd", "8f", 0.0623, 0.4632, 0.6717], ["Gd", "8f", 0.0626, 0.0463, 0.9496], ["Nb", "8f", 0.1506, 0.0348, 0.2824], ["O", "4e", 0, 0.7424, 0.25], ["O", "8f", 0.0009, 0.2513, 0.4764], ["O", "8f", 0.0999, 0.2311, 0.3396], ["O", "8f", 0.1298, 0.1905, 0.6373], ["O", "8f", 0.1314, 0.2754, 0.1395], ["O", "8f", 0.1345, 0.2265, 0.877], ["O", "8f", 0.2353, 0.0653, 0.376]], "relaxed_in": "r²SCAN", "starting_structure": "a measured one from the Crystallography Open Database"}, "values": {"is_altermagnet": false, "largest_spin_moment_within_a_sphere_μB": 6.87, "best_other_order_less_best_altermagnet_meV_per_magnetic_atom": -0.3}, "ground_state": {"method": "r²SCAN", "program": "dft", "energy_above_hull_meV_per_atom": 0, "magnetic_order": "antiferromagnetic", "kind_of_order_is_decided_in_this_method": false}, "notes_on_the_results": {"notes": ["In the calculated order, spins are parallel out to 3.57 Å, and opposed in all of the Gd2–Gd2 pairs at 3.69 Å and in all of the Gd1–Gd1 pairs at 3.69 Å. An element's sites are numbered as they come in the structure. The real crystal's pattern can be another.", "It isn't an altermagnet, since an inversion takes one spin's atoms to the other's, which makes the two spins' bands the same at every k-point. Of the orders that were searched, the best altermagnet lies within 0.5 meV per Gd of it, which is too close to rank. That compares the best order of each sort on the structure and k-points of the search's rougher runs, and so leaves out what each gains by relaxing.", "The remaining notes are on the crystal's structure and ground state.", "The magnetic order is undecided, since the lowest states are too close to rank with confidence."]}}